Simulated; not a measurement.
{"formula": "Y2CoNiGa4", "space_group": "Amm2", "property": "Bader charges", "method": {"name": "r²SCAN, with Bader's analysis of the density", "program": "our DFT code", "known_error": "In our tests on over 100 crystals, our DFT code's and VASP's mean charges of an element differed by 0.01 e in the median, and by about 0.3 e at most, in perchlorates, where our DFT code's match a calculation with all the electrons."}, "notes": ["A Bader charge is not an oxidation state: in a salt it's usually smaller, and in an alloy it also counts how the atoms share the space.", "Our own script averages the atoms' charges, and gives any maximum of the density on a bond between two like atoms of a non-metal or metalloid to those atoms.", "Electrons between the atoms, as in an electride, count as an atom's unless the density has a maximum there.", "The remaining notes are on the crystal's structure and ground state.", "r²SCAN puts the magnetic metals Cr, Fe and Co too low in energy beside many of their compounds, so one that has been made can seem unstable, most of all where that element is among its competing phases."], "caution": "The crystal's structure or ground state is in some doubt; see the notes after the results.", "values": {"mean_charges_e": {"Y": 1.63, "Co": -0.81, "Ni": -0.88, "Ga": -0.39}, "mean_basin_volumes_Å3": {"Y": 15.5, "Co": 16.1, "Ni": 16.1, "Ga": 18.5}}, "structure": {"cell": {"a": 6.664, "b": 4.031, "c": 10.233}, "sites": [["Y", "2a", 0, 0, 0], ["Y", "2b", 0.5, 0, 0.1339], ["Co", "2a", 0, 0, 0.2811], ["Ni", "2b", 0.5, 0, 0.8532], ["Ga", "4c", 0.1944, 0, 0.7183], ["Ga", "4c", 0.3054, 0, 0.4148]], "relaxed_in": "r²SCAN", "starting_structure": "a calculated one from the Open Quantum Materials Database"}, "ground_state": {"method": "r²SCAN", "program": "our DFT code", "energy_above_hull_meV_per_atom": 43, "magnetic_order": "antiferromagnetic"}, "notes_on_the_results": {"notes": ["The remaining notes are on the crystal's structure and ground state.", "Only some starts reach its moments, and DFT often gives such a metal moments that the real one lacks, so this one's may not be real."]}, "run_times": {"this_property": ["Our DFT code, r²SCAN single point with Bader charges (16 atoms, 384 k-points, spin-polarised): 2.1 min on 16 vCPUs (AMD EPYC)."]}}